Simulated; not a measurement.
{"formula": "Cr2O3", "space_group": "R-3c", "property": "refractive index and optical absorption", "method": {"name": "r²SCAN+U by independent particles, moved to HSE06's gap, without excitons, local fields, phonons or spin–orbit coupling", "program": "dft", "known_error": "We have no test on magnets, and in our tests on 54 other crystals with direct gaps over 1.2 eV, it missed the refractive index measured below the gap by 3% on average."}, "notes": ["In a magnet one shift for all transitions is crude, and those within an ion's own shell, which colour many such crystals, are missing.", "The onsets share the error of HSE06's gap. In our tests on 44 magnetic insulators of 3d metals, HSE06 missed the measured gap, mostly an edge of absorption, by 0.7 eV on average, and was usually too wide.", "Coordinates of k are in the reciprocal axes of the conventional cell.", "The remaining notes are on the crystal's structure and ground state.", "In our tests on oxides, the gap in r²SCAN with a U missed measured ones by 0.5 eV on average, and was about as often too wide as too narrow.", "r²SCAN+U can choose the wrong magnetic order, or give one to a crystal that really has none."], "structure": {"cell": {"a": 4.966, "c": 13.635}, "sites": [["Cr", "12c", 0, 0, 0.1525], ["O", "18e", 0.3057, 0, 0.25]], "relaxed_in": "r²SCAN+U (U = 1 eV on Cr)", "starting_structure": "a measured one from the Crystallography Open Database"}, "values": {"refractive_index_at_long_wavelengths": 2.26, "electronic_permittivity": 5.11, "refractive_index_at_589_nm": 2.33, "refractive_index_at_589_nm_by_polarisation": {"across c": 2.32, "along c": 2.35}, "birefringence_at_long_wavelengths": 0.029, "birefringence_at_589_nm": 0.036, "abbe_number": 25, "onset_of_direct_absorption_at_1_per_μm_eV": 4.57, "onset_above_band_gap_eV": 0.04, "onset_of_direct_absorption_at_10_per_μm_eV": 4.65, "direct_absorption_at_589_nm_per_μm": 0, "efficiency_of_an_ideal_solar_cell_0.5_μm_thick_by_direct_absorption_percent": 0.0}, "measured": ["The measured electronic permittivity is 5.97, along c, by spectroscopy (quoted by Wang et al., Surface Science, 2012).", "The measured electronic permittivity is 5.73, in the basal plane, by spectroscopy (quoted by Wang et al., Surface Science, 2012).", "Measured: electronic permittivity 6.5 (square of refractive index).", "Measured: electronic permittivity 6.5 (from n squared).", "Measured: refractive index 2.5 (at 671 nm).", "Measured: refractive index 2.49 (hexagonal, at 589 nm, in the basal plane).", "Measured: refractive index 2.5 (corundum, at 589 nm, along c).", "Measured: refractive index 2.4.", "Measured: refractive index 2.5 (trigonal, in the basal plane)."], "ground_state": {"method": "r²SCAN+U", "program": "dft", "energy_above_hull_meV_per_atom": 0, "magnetic_order": "antiferromagnetic"}, "notes_on_the_results": {"notes": ["Every transition is moved up by 1.46 eV, which makes the least direct gap 4.56 eV, as in HSE06. The band gap in HSE06 is 4.52 eV, and without phonons nothing is absorbed between the two.", "The transition across r²SCAN+U's least direct gap, at the zone-boundary point k = (0, 0.5, 1), is weak: its Kane energy 2|p|²/m is 0.02 eV, as a mean over polarisations (0.04 across c and 0.00 along c). That is summed over the 2 transitions within about 0.03 eV of the lowest. The first transition at that point whose mean Kane energy is 1 eV or more lies 2.59 eV higher. But absorption is strong just above that gap, so the transition across the least direct gap doesn't describe the edge.", "Up to 12 eV, the mean ε₂, smoothed, has peaks of 5.5 at 5.5 eV, 9.0 at 7.3 eV and 6.1 at 9.3 eV."]}, "run_times": {"this_property": ["HSE06 single point with band energies (10 atoms, 4×4×4 k-mesh, bands at 3 k-points, spin-polarised): 28 s on 16 vCPUs (Intel Xeon).", "r²SCAN+U single point with independent-particle optics, 2 runs (10 atoms, 432 k-points, spin-polarised): 62 s (1 k-point for the optics, 35 empty bands) and 6.5 min (45 empty bands) on 4 vCPUs (Intel Xeon).", "Together these used 38 vCPU-minutes."]}}